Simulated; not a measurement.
{"material": "ReO₃ on GaN(000-1)", "family": "contacts to nitride semiconductors", "design": {"semiconductor": "GaN", "face": "(000-1)", "contact": "ReO3"}, "name": "ReO₃ on GaN(000-1)", "semiconductor": "GaN", "semiconductor_face": "(000-1)", "contact": "ReO3", "contact_structure": "relaxed from COD 1010031", "contact_space_group": "Pm-3m", "spin": "none, so any magnetic order is left out", "terminating_element": null, "segregated_element": null, "method": "Periodic cells of alternating semiconductor and contact, each with two interfaces and its own orientation of the contact, which takes the strain. The learned potential PET-MAD chose each cell's endings and arrangement. Our DFT code then relaxed all but the semiconductor's middle in r²SCAN (PAW, 480 eV). A barrier joins r²SCAN's Fermi level to the bulk's HSE06 band edges through the electrostatic potential in that middle, with spin–orbit coupling in the valence edge. It is the named face's, and the interface energy is the mean of that face's and the opposite one's. The interface energy is against the bulk semiconductor and the strained contact, whose strain energy is the learned potential's, at the chemical potentials given, which are in the middle of any range that is left free, and against the pure element for any added atoms. That with no reservoir has each cell at the potentials that favour it least, of those that the two crystals allow. A relaxation has settled once its forces are under 0.12 eV/Å and the next step promises under 0.03 eV, or once they are under 0.35 eV/Å and two steps have gained under 0.03 eV.", "check_against_measurements": {"summary": "This method failed its comparison with measurements on such contacts. Against published electron barriers of 13 contacts on GaN and AlN, it was 1.16 eV off (root mean square), though studies of n-type and p-type layers differ by more than that among themselves. Within one study, the difference between two contacts was 1.00 eV off, which is worse than the 0.42 eV of predicting none. AlGaN₂, BN, most compounds and interface energies are unchecked. That comparison came before the search was made to favour stoichiometric faces, and a rerun of most of its cases was still worse than predicting none. The calculated gaps of GaN and AlN are 3.15 and 5.61 eV, against a measured 3.43 (Liu et al., MRS Proceedings) and 6.02 (Physical Review B 82, 075208, 2010). So these values are this method's, and aren't known to be a real contact's.", "properties": {}}, "notes": ["on this polar face the barrier is rough, as the potential's slope in the semiconductor's middle is followed in a straight line to the face", "every interface is clean and at 0 K; the search lets the outer 3 to 4 Å of each crystal mix, which for a reactive metal can take up most or all of the contact, as that may be only 11 Å thick", "the search is short and can miss the lowest arrangement, and the barriers have no image lowering or band bending", "the k-mesh is shifted to leave out the zone's centre, so states at a band's very edge aren't sampled; a negative barrier means that the Fermi level lies in the band, and its size is rough", "VASP supplied the band edges' small steps from the k-mesh to the true extrema, and the spin–orbit shift", "in choosing the cells, any more or less N than a stoichiometric face has was priced at whichever end of the semiconductor's range of chemical potentials favours it least", "the search could add or remove outer atoms, so the element that meets the contact needn't be the one that usually ends this face"], "caution": "Some of these results are doubtful; see the notes after them.", "electron_barrier_eV": 2.9, "hole_barrier_eV": 0.25, "hse06_band_gap_eV": 3.15, "interface_energy_J_per_m2": -0.86, "interface_energy_with_no_reservoir_J_per_m2": 1.23, "values_are": "means over the cells", "cells_without_a_result": 0, "barrier_standard_error_eV": 0.29, "barrier_standard_error_is": "from these cells' scatter", "chemical_potentials_against_the_elements_eV": {"Ga": -0.65, "N": -0.65, "Re": -3.53, "O": -1.18}, "cells": [{"contact_face": "(100)", "contact_strains_percent": [4.2, 0.3], "area_angstrom2": 44.0, "formula": "Ga45N40O36Re9", "electron_barrier_eV": 3.19, "hole_barrier_eV": -0.04, "interface_energy_J_per_m2": -0.85, "rough_electron_barrier_at_the_opposite_face_eV": 0.67, "k_mesh": [6, 4, 1], "largest_force_eV_per_angstrom": 0.085, "relaxation_settled": true, "thickest_mixed_layer_angstrom": 0.7, "contact_atoms": 45, "contact_atoms_over_3.6_angstrom_from_the_semiconductors": 29, "structure_from_the_learned_potential": {"lattice_angstrom": [[4.783, 2.761, 0.0], [-6.377, 5.523, 0.0], [3.523, -2.256, 36.292]], "species": ["O", "O", "O", "O", "Re", "Re", "Re", "O", "O", "O", "O", "O", "Ga", "Ga", "Ga", "Ga", "Ga", "N", "N", "N", "N", "N", "Ga", "Ga", "Ga", "Ga", "Ga", "N", "N", "N", "N", "N", "Ga", "Ga", "Ga", "Ga", "Ga", "N", "N", "N", "N", "N", "Ga", "Ga", "Ga", "Ga", "Ga", "N", "N", "N", "N", "N", "Ga", "Ga", "Ga", "Ga", "Ga", "N", "N", "N", "N", "N", "Ga", "Ga", "Ga", "Ga", "Ga", "N", "N", "N", "N", "N", "Ga", "Ga", "Ga", "Ga", "Ga", "N", "N", "N", "N", "N", "Ga", "Ga", "Ga", "Ga", "N", "N", "N", "Ga", "N", "N", "Ga", "Ga", "O", "O", "O", "O", "O", "O", "Ga", "Ga", "Ga", "O", "O", "O", "O", "O", "O", "O", "O", "O", "Re", "Re", "Re", "O", "O", "O", "O", "O", "O", "O", "O", "O", "Re", "Re", "Re", "O", "O", "O"], "cartesian_positions_angstrom": [[-4.303, 6.437, -14.194], [-2.957, 4.094, -14.191], [-1.888, 7.805, -13.976], [-0.556, 5.503, -13.976], [-2.435, 5.96, -14.102], [0.249, 1.37, -14.11], [1.31, 5.052, -14.108], [3.166, 4.585, -14.037], [0.773, 3.209, -14.033], [-2.698, 5.8, -12.303], [0.356, 1.446, -12.116], [1.439, 5.098, -12.111], [0.118, 5.503, -10.682], [0.045, 0.103, -10.683], [-3.099, 5.569, -10.531], [1.427, 2.632, -10.742], [-1.787, 2.673, -10.741], [-1.459, 6.515, -10.095], [-4.721, 6.42, -9.955], [-3.173, 3.74, -9.951], [3.085, 3.589, -10.171], [-0.128, 3.629, -10.174], [-1.544, 6.468, -8.095], [-4.766, 6.442, -8.032], [-3.176, 3.691, -8.029], [3.157, 3.655, -8.138], [-0.036, 3.663, -8.14], [-3.149, 5.542, -7.445], [-1.593, 2.726, -7.476], [1.568, 2.773, -7.478], [0.007, 5.498, -7.472], [-1.609, 8.296, -7.473], [-3.176, 5.529, -5.489], [-1.588, 2.749, -5.508], [-0.0, 5.514, -5.504], [-0.006, 0.002, -5.504], [1.588, 2.769, -5.509], [-4.784, 6.446, -4.885], [-3.185, 3.677, -4.886], [-1.584, 6.447, -4.874], [3.184, 3.676, -4.876], [-0.005, 3.678, -4.876], [-4.783, 6.443, -2.917], [-3.188, 3.682, -2.917], [-1.594, 6.443, -2.917], [3.188, 3.682, -2.917], [0.0, 3.682, -2.917], [-3.188, 5.522, -2.277], [-1.594, 2.761, -2.277], [0.0, 5.522, -2.277], [0.0, 0.0, -2.277], [1.594, 2.761, -2.277], [-3.188, 5.522, -0.32], [-1.594, 2.761, -0.32], [0.0, 5.522, -0.32], [0.0, 0.0, -0.32], [1.594, 2.761, -0.32], [-4.783, 6.443, 0.32], [-3.188, 3.682, 0.32], [-1.594, 6.443, 0.32], [3.188, 3.682, 0.32], [0.0, 3.682, 0.32], [-4.783, 6.443, 2.277], [-3.188, 3.682, 2.277], [-1.594, 6.443, 2.277], [3.188, 3.682, 2.277], [0.0, 3.682, 2.277], [-3.188, 5.522, 2.917], [-1.594, 2.761, 2.917], [0.0, 5.522, 2.917], [0.0, 0.0, 2.917], [1.594, 2.761, 2.917], [-3.191, 5.52, 4.922], [-1.589, 2.76, 4.879], [-0.001, 5.531, 4.88], [0.002, 0.004, 4.873], [1.589, 2.763, 4.921], [-4.799, 6.436, 5.491], [-3.181, 3.658, 5.495], [-1.584, 6.456, 5.482], [3.202, 3.687, 5.482], [-0.019, 3.702, 5.494], [3.189, 3.656, 7.473], [-1.616, 6.46, 7.473], [-0.012, 3.714, 7.494], [-3.167, 3.657, 7.494], [-3.198, 5.502, 7.829], [1.57, 2.765, 7.834], [4.752, 2.747, 8.131], [1.562, 0.904, 7.545], [-1.564, 2.734, 8.091], [-0.01, 5.564, 8.088], [-1.388, 2.532, 10.039], [-0.094, 5.819, 10.036], [-2.986, 3.185, 10.672], [-0.331, 4.109, 10.67], [2.831, 3.397, 10.369], [-2.016, 6.281, 10.364], [0.232, 1.696, 10.608], [-4.788, 4.884, 10.588], [4.619, 2.669, 10.138], [1.204, 3.152, 11.077], [-3.045, 4.995, 11.069], [4.715, 2.719, 12.953], [1.236, 3.546, 12.929], [-2.718, 4.856, 12.921], [-4.506, 5.136, 14.798], [-0.773, 4.22, 14.651], [2.95, 3.305, 14.861], [0.513, 1.883, 14.774], [-2.13, 6.496, 14.873], [1.586, 5.579, 14.661], [-1.611, 8.38, 14.65], [-2.667, 4.716, 14.703], [1.063, 3.776, 14.694], [-1.549, 8.33, 16.654], [-2.616, 4.575, 16.594], [1.029, 3.738, 16.583], [-4.497, 5.057, 18.472], [-0.777, 4.142, 18.504], [2.937, 3.22, 18.448], [0.561, 1.857, 18.506], [-2.104, 6.441, 18.455], [1.619, 5.526, 18.464], [-1.575, 8.268, 18.449], [-2.639, 4.589, 18.464], [1.084, 3.678, 18.461], [-1.594, 8.25, 20.341], [-2.677, 4.62, 20.34], [1.161, 3.734, 20.343]]}, "structure_relaxed_in_r2scan": {"lattice_angstrom": [[4.783, 2.761, 0.0], [-6.377, 5.523, 0.0], [3.538, -2.255, 36.269]], "species": ["O", "O", "O", "O", "Re", "Re", "Re", "O", "O", "O", "O", "O", "Ga", "Ga", "Ga", "Ga", "Ga", "N", "N", "N", "N", "N", "Ga", "Ga", "Ga", "Ga", "Ga", "N", "N", "N", "N", "N", "Ga", "Ga", "Ga", "Ga", "Ga", "N", "N", "N", "N", "N", "Ga", "Ga", "Ga", "Ga", "Ga", "N", "N", "N", "N", "N", "Ga", "Ga", "Ga", "Ga", "Ga", "N", "N", "N", "N", "N", "Ga", "Ga", "Ga", "Ga", "Ga", "N", "N", "N", "N", "N", "Ga", "Ga", "Ga", "Ga", "Ga", "N", "N", "N", "N", "N", "Ga", "Ga", "Ga", "Ga", "N", "N", "N", "Ga", "N", "N", "Ga", "Ga", "O", "O", "O", "O", "O", "O", "Ga", "Ga", "Ga", "O", "O", "O", "O", "O", "O", "O", "O", "O", "Re", "Re", "Re", "O", "O", "O", "O", "O", "O", "O", "O", "O", "Re", "Re", "Re", "O", "O", "O"], "cartesian_positions_angstrom": [[-4.299, 6.441, -14.191], [-2.955, 4.086, -14.195], [-1.889, 7.794, -13.983], [-0.553, 5.504, -13.992], [-2.419, 5.972, -14.104], [0.26, 1.376, -14.109], [1.319, 5.056, -14.12], [3.172, 4.582, -14.046], [0.779, 3.212, -14.038], [-2.701, 5.766, -12.307], [0.365, 1.447, -12.11], [1.444, 5.108, -12.107], [0.12, 5.504, -10.693], [0.045, 0.111, -10.691], [-3.105, 5.568, -10.535], [1.427, 2.636, -10.753], [-1.792, 2.68, -10.754], [-1.463, 6.518, -10.102], [-4.72, 6.425, -9.951], [-3.175, 3.743, -9.946], [3.085, 3.598, -10.164], [-0.127, 3.632, -10.164], [-1.546, 6.47, -8.105], [-4.766, 6.446, -8.034], [-3.179, 3.693, -8.031], [3.155, 3.658, -8.143], [-0.039, 3.664, -8.143], [-3.149, 5.545, -7.444], [-1.594, 2.728, -7.477], [1.566, 2.777, -7.478], [0.003, 5.501, -7.473], [-1.61, 8.297, -7.474], [-3.175, 5.53, -5.488], [-1.59, 2.749, -5.509], [-0.002, 5.513, -5.504], [-0.008, 0.002, -5.504], [1.586, 2.771, -5.509], [-4.785, 6.447, -4.89], [-3.186, 3.678, -4.889], [-1.584, 6.449, -4.876], [3.183, 3.677, -4.879], [-0.007, 3.678, -4.879], [-4.783, 6.443, -2.917], [-3.188, 3.682, -2.917], [-1.594, 6.443, -2.917], [3.188, 3.682, -2.917], [0.0, 3.682, -2.917], [-3.188, 5.522, -2.277], [-1.594, 2.761, -2.277], [0.0, 5.522, -2.277], [0.0, 0.0, -2.277], [1.594, 2.761, -2.277], [-3.188, 5.522, -0.32], [-1.594, 2.761, -0.32], [0.0, 5.522, -0.32], [0.0, 0.0, -0.32], [1.594, 2.761, -0.32], [-4.783, 6.443, 0.32], [-3.188, 3.682, 0.32], [-1.594, 6.443, 0.32], [3.188, 3.682, 0.32], [0.0, 3.682, 0.32], [-4.783, 6.443, 2.277], [-3.188, 3.682, 2.277], [-1.594, 6.443, 2.277], [3.188, 3.682, 2.277], [0.0, 3.682, 2.277], [-3.188, 5.522, 2.917], [-1.594, 2.761, 2.917], [0.0, 5.522, 2.917], [0.0, 0.0, 2.917], [1.594, 2.761, 2.917], [-3.184, 5.514, 4.905], [-1.586, 2.757, 4.878], [0.003, 5.526, 4.879], [-0.001, -0.003, 4.874], [1.591, 2.765, 4.905], [-4.79, 6.436, 5.493], [-3.178, 3.66, 5.495], [-1.584, 6.45, 5.48], [3.201, 3.682, 5.48], [-0.011, 3.696, 5.496], [3.198, 3.657, 7.465], [-1.604, 6.456, 7.466], [-0.023, 3.709, 7.492], [-3.168, 3.637, 7.491], [-3.194, 5.496, 7.829], [1.573, 2.759, 7.835], [4.75, 2.739, 8.133], [1.554, 0.891, 7.54], [-1.566, 2.726, 8.101], [-0.008, 5.553, 8.094], [-1.389, 2.513, 10.038], [-0.095, 5.808, 10.03], [-2.987, 3.152, 10.688], [-0.343, 4.101, 10.678], [2.823, 3.366, 10.355], [-2.025, 6.267, 10.344], [0.239, 1.686, 10.602], [-4.769, 4.882, 10.548], [4.624, 2.656, 10.13], [1.196, 3.154, 11.085], [-3.03, 4.964, 11.069], [4.744, 2.703, 12.971], [1.226, 3.552, 12.945], [-2.72, 4.862, 12.932], [-4.516, 5.212, 14.807], [-0.784, 4.297, 14.639], [2.94, 3.379, 14.833], [0.448, 1.93, 14.752], [-2.201, 6.55, 14.88], [1.523, 5.624, 14.648], [-1.682, 8.488, 14.652], [-2.742, 4.828, 14.716], [0.992, 3.882, 14.682], [-1.54, 8.322, 16.622], [-2.613, 4.562, 16.56], [1.032, 3.733, 16.542], [-4.48, 5.016, 18.454], [-0.769, 4.102, 18.481], [2.945, 3.181, 18.424], [0.58, 1.828, 18.474], [-2.079, 6.42, 18.435], [1.634, 5.486, 18.444], [-1.558, 8.219, 18.42], [-2.624, 4.544, 18.46], [1.102, 3.638, 18.444], [-1.578, 8.243, 20.324], [-2.656, 4.601, 20.326], [1.167, 3.719, 20.324]]}}, {"contact_face": "(111)", "contact_strains_percent": [4.2, 4.2], "area_angstrom2": 26.4, "formula": "Ga27N24O21Re6", "electron_barrier_eV": 2.62, "hole_barrier_eV": 0.53, "interface_energy_J_per_m2": -0.87, "rough_electron_barrier_at_the_opposite_face_eV": 0.17, "k_mesh": [6, 6, 1], "largest_force_eV_per_angstrom": 0.174, "relaxation_settled": true, "thickest_mixed_layer_angstrom": 0.8, "contact_atoms": 27, "contact_atoms_over_3.6_angstrom_from_the_semiconductors": 15, "structure_from_the_learned_potential": {"lattice_angstrom": [[4.783, 2.761, 0.0], [-4.783, 2.761, 0.0], [-1.543, -1.351, 36.42]], "species": ["Re", "O", "O", "O", "Re", "Ga", "O", "O", "O", "Ga", "Ga", "Ga", "N", "N", "N", "Ga", "Ga", "Ga", "N", "N", "N", "Ga", "Ga", "Ga", "N", "N", "N", "Ga", "Ga", "Ga", "N", "N", "N", "Ga", "Ga", "Ga", "N", "N", "N", "Ga", "Ga", "Ga", "N", "N", "N", "Ga", "Ga", "Ga", "N", "N", "N", "Ga", "Ga", "Ga", "N", "N", "N", "Ga", "Ga", "O", "O", "O", "Re", "O", "O", "O", "Re", "O", "O", "O", "Re", "O", "O", "O", "Re", "O", "O", "O"], "cartesian_positions_angstrom": [[1.561, 1.383, -16.024], [2.636, 2.675, -14.966], [0.002, 1.606, -14.775], [-2.63, 2.632, -14.68], [-1.516, 1.148, -13.804], [-3.168, 3.685, -13.193], [-0.079, 0.335, -12.575], [1.937, 2.652, -12.55], [-1.829, 2.52, -12.412], [1.629, 2.772, -10.68], [-0.036, 0.018, -10.668], [-1.59, 2.726, -10.556], [0.016, 3.688, -10.123], [1.58, 0.921, -10.079], [3.187, 3.661, -9.993], [0.01, 3.684, -8.098], [1.585, 0.922, -8.089], [3.188, 3.668, -8.045], [-1.592, 2.767, -7.484], [1.585, 2.754, -7.464], [0.006, 5.512, -7.464], [-1.593, 2.765, -5.507], [0.004, -0.004, -5.496], [1.59, 2.759, -5.496], [-3.187, 3.679, -4.88], [3.188, 3.682, -4.886], [-0.002, 3.679, -4.878], [-3.188, 3.682, -2.917], [3.188, 3.682, -2.917], [0.0, 3.682, -2.917], [-1.594, 2.761, -2.277], [0.0, 0.0, -2.277], [1.594, 2.761, -2.277], [-1.594, 2.761, -0.32], [0.0, 0.0, -0.32], [1.594, 2.761, -0.32], [-3.188, 3.682, 0.32], [3.188, 3.682, 0.32], [0.0, 3.682, 0.32], [-3.188, 3.682, 2.277], [3.188, 3.682, 2.277], [0.0, 3.682, 2.277], [-1.594, 2.761, 2.917], [0.0, 0.0, 2.917], [1.594, 2.761, 2.917], [-1.593, 2.764, 4.892], [0.001, 0.002, 4.884], [1.594, 2.764, 4.858], [-3.188, 3.703, 5.503], [3.172, 3.675, 5.502], [0.016, 3.674, 5.505], [3.219, 3.606, 7.463], [1.512, 0.938, 7.466], [0.053, 3.75, 7.468], [-1.595, 2.763, 7.935], [-0.0, 5.526, 8.083], [1.596, 2.766, 8.248], [-1.599, 2.756, 9.742], [1.599, 2.769, 10.213], [-0.12, 2.746, 10.915], [-2.343, 1.498, 10.93], [-2.316, 4.048, 10.917], [-1.58, 2.787, 12.37], [-0.761, 4.156, 13.236], [-3.16, 2.822, 13.273], [-0.802, 1.412, 13.274], [0.012, 0.021, 14.32], [0.843, 4.156, 15.309], [0.766, 1.413, 15.366], [3.179, 2.713, 15.31], [1.608, 2.786, 16.366], [2.357, 1.397, 17.425], [-2.299, 1.392, 17.344], [0.034, 2.887, 17.421], [-1.579, 2.781, 18.419], [-0.714, 1.436, 19.436], [-0.897, 4.192, 19.522], [-3.199, 2.614, 19.428]]}, "structure_relaxed_in_r2scan": {"lattice_angstrom": [[4.783, 2.761, 0.0], [-4.783, 2.761, 0.0], [-1.645, -1.287, 36.438]], "species": ["Re", "O", "O", "O", "Re", "Ga", "O", "O", "O", "Ga", "Ga", "Ga", "N", "N", "N", "Ga", "Ga", "Ga", "N", "N", "N", "Ga", "Ga", "Ga", "N", "N", "N", "Ga", "Ga", "Ga", "N", "N", "N", "Ga", "Ga", "Ga", "N", "N", "N", "Ga", "Ga", "Ga", "N", "N", "N", "Ga", "Ga", "Ga", "N", "N", "N", "Ga", "Ga", "Ga", "N", "N", "N", "Ga", "Ga", "O", "O", "O", "Re", "O", "O", "O", "Re", "O", "O", "O", "Re", "O", "O", "O", "Re", "O", "O", "O"], "cartesian_positions_angstrom": [[1.666, 1.307, -16.094], [2.667, 2.618, -14.948], [0.135, 1.496, -14.668], [-2.499, 2.615, -14.706], [-1.52, 1.123, -13.806], [-3.218, 3.698, -13.267], [-0.086, 0.368, -12.531], [1.951, 2.644, -12.57], [-1.897, 2.53, -12.433], [1.631, 2.777, -10.714], [-0.039, 0.03, -10.672], [-1.606, 2.733, -10.604], [0.008, 3.689, -10.132], [1.578, 0.934, -10.065], [3.178, 3.674, -9.991], [0.004, 3.688, -8.12], [1.583, 0.932, -8.098], [3.181, 3.678, -8.057], [-1.594, 2.776, -7.482], [1.578, 2.766, -7.462], [0.002, 5.518, -7.468], [-1.595, 2.769, -5.509], [0.001, -0.002, -5.502], [1.586, 2.763, -5.499], [-3.19, 3.683, -4.882], [3.186, 3.686, -4.889], [-0.004, 3.684, -4.878], [-3.188, 3.682, -2.917], [3.188, 3.682, -2.917], [0.0, 3.682, -2.917], [-1.594, 2.761, -2.277], [0.0, 0.0, -2.277], [1.594, 2.761, -2.277], [-1.594, 2.761, -0.32], [0.0, 0.0, -0.32], [1.594, 2.761, -0.32], [-3.188, 3.682, 0.32], [3.188, 3.682, 0.32], [0.0, 3.682, 0.32], [-3.188, 3.682, 2.277], [3.188, 3.682, 2.277], [0.0, 3.682, 2.277], [-1.594, 2.761, 2.917], [0.0, 0.0, 2.917], [1.594, 2.761, 2.917], [-1.593, 2.762, 4.897], [0.001, 0.001, 4.889], [1.595, 2.762, 4.86], [-3.187, 3.701, 5.501], [3.174, 3.673, 5.5], [0.017, 3.674, 5.501], [3.221, 3.604, 7.468], [1.513, 0.935, 7.469], [0.055, 3.749, 7.47], [-1.592, 2.762, 7.934], [0.002, 5.524, 8.082], [1.597, 2.763, 8.247], [-1.596, 2.761, 9.739], [1.6, 2.765, 10.204], [-0.116, 2.765, 10.91], [-2.327, 1.487, 10.914], [-2.326, 4.042, 10.911], [-1.58, 2.77, 12.362], [-0.788, 4.129, 13.235], [-3.155, 2.78, 13.239], [-0.798, 1.407, 13.239], [0.012, 0.007, 14.312], [0.822, 4.146, 15.3], [0.802, 1.398, 15.314], [3.19, 2.746, 15.292], [1.602, 2.771, 16.336], [2.387, 1.385, 17.382], [-2.342, 1.383, 17.35], [0.036, 2.807, 17.396], [-1.591, 2.768, 18.387], [-0.763, 1.407, 19.446], [-0.859, 4.174, 19.491], [-3.191, 2.672, 19.42]]}}], "notes_on_the_results": {"notes": ["at hole barriers under 0.55 eV the Fermi level is inside r²SCAN's own valence band, whose holes may hold the barrier up", "a negative interface energy may mean that the two crystals gain by reacting, or may come from where a free chemical potential was put in its range. The barrier is that of the arrangements found, and another search could give a different one", "the search could add or remove atoms at the chemical potentials given, as if from a reservoir, and the interface energy includes what that gained; had the two crystals been their only source, with pure elements left over, the same cells would give 1.23 J/m², or less if those elements reacted in turn"]}, "run_times": ["structure search with the learned potential PET-MAD, 2 runs (78 to 130 atoms): 565 to 1,142 s each on 16 vCPUs (AMD EPYC).", "r²SCAN relaxation in our DFT code, 2 runs (78 to 130 atoms): 335 to 362 s each on 16 vCPUs (Intel Xeon).", "r²SCAN single point in our DFT code (130 atoms): 867 s on 16 vCPUs (Intel Xeon).", "r²SCAN single point in our DFT code (78 atoms): 108 s on 16 vCPUs (Intel Xeon)."]}